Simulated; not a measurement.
{"formula": "CaMg2Pt", "space_group": "Pnma", "property": "orbital make-up of the electronic states", "method": {"name": "r²SCAN, with Löwdin's projections of the states", "program": "our DFT code", "known_error": "In our tests on 61 crystals, our DFT code and VASP agreed within 0.05 eV on a centre and 1 point on a share nine times in ten, but another choice of orbitals often changes a share by 10 to 60% of itself, and typically moves a centre by 0.1 eV, or by 0.3 for an early metal's d and 0.7 for a metal's p."}, "notes": ["Our DFT code projects the states on free atoms' orbitals, made orthogonal by Löwdin's method, and our own script averages over energy, so counts and shares are approximate.", "A shell's centre is the mean energy of the middle 80% of its filled states, over all its element's atoms, and its marks are the means around their 10% and 90% points. Its count includes its share of the bonds, so a formally empty shell has one too.", "Energies are from the Fermi level, and states are counted down to −12 eV. A shell may have gaps between its marks, so its centre is a mean and needn't be a level. Weight in a distant band can pull a mark far out, and the centre too.", "Densities of states are of both spins, and are converged to about 5%, except beside narrow peaks and in dips. Those at the Fermi level are averaged over about 0.1 eV, so beside a steep edge they take in its tail.", "The empty d shell of Ca is projected on for the shares, and not for the counts.", "The d shell of Ca is wide enough to take in part of the neighbours' states, so its weight at the Fermi level can be too high.", "These states are calculated without spin–orbit coupling, which would split Pt 5d."], "caution": "Some of these results are doubtful; see the notes after them.", "structure": {"cell": {"a": 7.917, "b": 7.94, "c": 5.665}, "sites": [["Ca", "4c", 0.0329, 0.25, 0.0964], ["Mg", "8d", 0.165, 0.0576, 0.6036], ["Pt", "4c", 0.3737, 0.25, 0.8871]], "relaxed_in": "r²SCAN", "starting_structure": "a calculated one from the Materials Cloud three-dimensional crystals database, as copied in the data set Massive Atomic Diversity"}, "values": {"filled_shells": {"Pt 5d": {"electrons_per_atom": 9.5, "centre_eV": -3.26, "lower_mark_eV": -3.9, "upper_mark_eV": -2.6}}, "states_at_the_fermi_level_per_eV_per_atom": 0.52, "mean_states_per_eV_per_atom_in_ranges_from_the_fermi_level": {"−1.5 to 0 eV": 0.36, "−0.3 to 0 eV": 0.49, "0 to 0.3 eV": 0.49, "0 to 1.5 eV": 0.47}, "shares_at_the_fermi_level_percent": {"Ca 3d": 25, "Pt 5d": 7, "the rest": 68}, "states_at_the_fermi_level_per_eV_per_atom_of_its_element": {"Ca 3d": 0.52, "Pt 5d": 0.15}}, "ground_state": {"method": "r²SCAN", "program": "our DFT code", "energy_above_hull_meV_per_atom": 0, "magnetic_order": "none"}, "notes_on_the_results": {"notes": ["Within 1.5 eV of the Fermi level the density of states, per eV and atom and averaged over about 0.1 eV, is highest (0.67) at +1.00 eV. Within 1.5 eV of the Fermi level it is lowest (0.25) at +0.60 eV.", "The rest of the states lies in shells that aren't named, such as most elements' outer s, or in no orbital, as between the atoms. At the Fermi level it is so large that the named shells are a poor description. Most metals' empty p shells aren't projected on, so their neighbours' counts and shares take in part of that weight."]}, "run_times": {"this_property": ["Our DFT code, r²SCAN single point with density of states, 2 runs (16 atoms, 175 k-points, 972-point k-mesh for the density of states): 29 to 36 s each on 16 vCPUs (AMD EPYC).", "Of these, the runs added for the analysis of the shells (methods run: r²SCAN) used 9.6 vCPU-minutes.", "Of these, the runs added for the analysis of the Fermi level (methods run: r²SCAN) used 7.7 vCPU-minutes.", "A calculation may also rest on runs that weren't added for it."]}}